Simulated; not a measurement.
{"formula": "SI2O6", "space_group": "C2/c", "property": "large polarons", "method": {"name": "r²SCAN+rVV10, by Fröhlich's model and Feynman's solution of it, from the band masses, the Born charges and the vibrations at Γ, with the response to a field in r²SCAN", "program": "dft", "known_error": "In our tests on six simple semiconductors and halides, the electrons' coupling lay within 20% of the value that follows from measurements in five (listed by Devreese, arXiv:cond-mat/0004497) and was half of it in CuCl (whose measured phonon we took from memory), and holes, edges of d or f bands and compounds of Pb, Bi or Po weren't tested."}, "notes": ["Spin–orbit coupling is left out. Where an edge is made of the levels of I, other than s levels, it can change that carrier's mass severalfold, and the other values change with the mass.", "Masses are in electron masses, at the polar phonons' energy from each band edge, and α is the Fröhlich coupling. The model leaves out short-range forces, which can trap a carrier whatever its α.", "Here k is in the reciprocal vectors of the cell that is given.", "The remaining notes are on the crystal's structure and ground state.", "The gap in r²SCAN+rVV10 is typically 20 to 30% too narrow, by our tests."], "values": {"electron_frohlich_coupling": 2.89, "electron_polaron_binding_meV": 138, "electron_polaron_mass_m_e": 1.6, "hole_frohlich_coupling": null, "hole_polaron_binding_meV": null, "hole_polaron_mass_m_e": null, "mean_longitudinal_polar_phonon_meV": 48}, "structure": {"cell": {"a": 15.198, "b": 4.681, "c": 9.826, "beta": 125.14}, "sites": [["S", "4e", 0, 0.1852, 0.25], ["I", "8f", 0.1635, 0.2898, 0.7531], ["O", "8f", 0.0215, 0.3615, 0.1471], ["O", "8f", 0.0947, 0.0025, 0.3686], ["O", "8f", 0.2159, 0.4902, 0.1417]], "relaxed_in": "r²SCAN+rVV10", "starting_structure": "a calculated one from the Materials Project"}, "ground_state": {"method": "r²SCAN+rVV10", "program": "dft", "energy_above_hull_meV_per_atom": 0, "magnetic_order": "none"}, "notes_on_the_results": {"notes": ["ε∞ is 4.82 and ε₀ is 26.7, and 1/ε∞ − 1/ε₀, as a mean over directions, is 0.165. The longitudinal polar modes that screen most lie between 22 and 138 meV. One mean stands for them only roughly.", "Electrons, at a point near k = (0.11, 0, −0.13): the conductivity mass is 0.76, and α uses ⟨√m⟩² = 0.89. Summed over the polar modes, α is 2.89, and with a mean phonon of 46 meV the length √(ħ/2mω) is 9.6 Å. The polaron is bound by 138 meV, and its mass is 1.6. With the band's anisotropy, the coupling is taken to add to the polaron's mass as α = 3.42 would in a round band. By direction and band, the masses run from about 0.46 to 3.6 or more, so one mass stands for them only roughly.", "Holes, at a point near k = (0, 0.16, 0): the conductivity mass is 1.2, and α uses ⟨√m⟩² = 1.2. Summed over the polar modes, α is 3.37, and with a mean phonon of 47 meV the length √(ħ/2mω) is 8.1 Å. The polaron is bound by 165 meV, and its mass is 2.6. By direction and band, the masses run from about 0.83 to 2.6 or more, so one mass stands for them only roughly. None of these numbers for the holes counts as a value, since in r²SCAN+rVV10 another valley at the zone-boundary point k = (1, 0, 0), or a flat stretch of the band, lies within 0.05 eV of their edge, and the model leaves that out."]}, "run_times": {"this_property": ["r²SCAN+rVV10 finite-difference Γ-point phonons with their ground state (18 atoms, 60 k-points): 2.5 min on 16 vCPUs (AMD EPYC).", "r²SCAN DFPT permittivity and Born charges with their ground state (18 atoms, 60 k-points, further k-points of its own for the field's response): 42 s on 16 vCPUs (AMD EPYC).", "r²SCAN+rVV10 single point with band energies, 2 runs (18 atoms, 40 k-points, bands at 196 k-points): 16 to 24 s each on 16 vCPUs (AMD EPYC).", "r²SCAN+rVV10 single point with band energies, 3 runs (18 atoms, 40 k-points): from 10 s (bands at 1 k-point) to 12 s (bands at 5 k-points) on 4 vCPUs (AMD EPYC), summing to 33 s.", "Together these used 64 vCPU-minutes."]}}